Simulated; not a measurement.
{"formula": "TlPt2S3", "space_group": "P-3m1", "property": "band gap under pressure", "method": {"name": "r²SCAN, from cells of slightly less and more volume with the shape and atoms relaxed, at 0 K", "program": "dft", "known_error": "In our tests of r²SCAN on nine mostly stiff crystals without moments, the gap's dE/d ln V was on average 1.0 eV from the measured one and its dE/dP 7 meV per GPa, though a soft crystal's error per GPa can be many times that."}, "notes": ["The slopes leave out spin–orbit coupling, which can change them."], "caution": "The crystal's structure or ground state is in some doubt; see the notes after the results.", "structure": {"cell": {"a": 7.136, "c": 6.079}, "sites": [["Tl", "2d", "1/3", "2/3", 0.3736], ["Pt", "1a", 0, 0, 0], ["Pt", "3e", 0.5, 0, 0], ["S", "6i", 0.1698, 0.8302, 0.8075]], "relaxed_in": "r²SCAN", "starting_structure": "a calculated one from the Materials Project"}, "values": {"gap_slope_with_pressure_meV_per_GPa": -139, "gap_slope_with_log_volume_eV": 3.4, "least_direct_gap_slope_with_log_volume_eV": 3.27, "hydrostatic_bulk_modulus_GPa": 24.5}, "ground_state": {"method": "r²SCAN", "program": "dft", "energy_above_hull_meV_per_atom": 0, "band_gap_eV": 1.14, "band_gap_with_spin_orbit_eV": 1.06, "magnetic_order": "none"}, "notes_on_the_results": {"notes": ["With 2% less and more volume (steps of 0.02 in ln V), and the shape and atoms relaxed, the pressure changes by +0.53 and −0.45 GPa, which is a bulk modulus of 24.5 GPa. Each 1% of volume changes a by 0.04% and c by 0.92%.", "The r²SCAN gap changes by −70 meV when squeezed and by +66 meV when stretched, so dE/d ln V is 3.40 eV and dE/dP is −138.6 meV per GPa.", "The least direct gap changes by −70 meV when squeezed and by +60 meV when stretched, so its dE/d ln V is 3.27 eV and its dE/dP is −133.5 meV per GPa.", "The remaining notes are on the crystal's structure and ground state.", "Without spin–orbit coupling, a narrow gap in r²SCAN of a compound of Sb, Te, Hg or Tl can be too wide as well as too narrow."]}, "run_times": {"this_property": ["r²SCAN relaxation in a fixed cell, 5 runs (12 atoms, 162 k-points): from 8 s (1 step) to 14 s (4 steps) on 16 vCPUs (AMD EPYC), summing to 51 s.", "r²SCAN single point with band energies, 3 runs (12 atoms, 48 k-points): from 14 s (bands at 36 k-points) to 18 s (bands at 37 k-points) on 4 vCPUs (AMD EPYC), summing to 47 s.", "Together these used 17 vCPU-minutes."]}}